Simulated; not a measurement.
{"formula": "FeRuIr2", "space_group": "P4/mmm", "property": "magnetocrystalline anisotropy and orbital moments", "method": {"name": "r²SCAN with spin–orbit coupling, in the projected form, by second variation, summed by tetrahedra", "program": "dft", "known_error": "On 20 ferromagnetic metals in our tests, given their measured structures and orders, it had the measured easy direction for 16 and the anisotropy constant within a factor of two for 10, but another order can reverse its sign. r²SCAN has no unique form for spins that can tilt. On 60 random magnets with small cells, in the DFT code but with smearing, older PAW data and coarser k-meshes, the spin–orbit part in its multicollinear form, which we trust less, differed from the projected form's by a median of 21%, and had the other sign for 6. In the projected form, second variation came within 10% of self-consistent runs for 56 of the 58 of those that had both."}, "notes": ["In the calculated order, spins are opposed in all of the Fe–Fe pairs at 2.71 Å and in none at 3.83 Å. The real crystal's pattern can be another.", "With so heavy an element, second variation can be a third off a self-consistent result.", "The anisotropy is for 0 K, and includes the dipolar energy. We haven't tested the orbital moments against measurements.", "The remaining notes are on the crystal's structure and ground state.", "r²SCAN puts the magnetic metals Cr, Fe and Co too low in energy beside many of their compounds, so one that has been made can seem unstable, most of all where that element is among its competing phases.", "r²SCAN can give a metal moments that are too large, or that the real one lacks, and can choose the wrong order."], "structure": {"cell": {"a": 2.71, "c": 7.373}, "sites": [["Fe", "1a", 0, 0, 0], ["Ru", "1b", 0, 0, 0.5], ["Ir", "2h", 0.5, 0.5, 0.2443]], "relaxed_in": "r²SCAN", "starting_structure": "a calculated one from the Alexandria database"}, "values": {"anisotropy_constant_MJ_per_m3": -5.99, "anisotropy_energy_meV_per_magnetic_atom": -2.0, "easy_plane_at_right_angles_to": "c", "direction_is_clear_of_the_k_point_error": true, "orbital_moments_μB": {"spins along c": {"Fe": 0.074}, "spins along a": {"Fe": 0.109}}}, "ground_state": {"method": "r²SCAN", "program": "dft", "energy_above_hull_meV_per_atom": 47, "magnetic_order": "antiferromagnetic"}, "notes_on_the_results": {"notes": ["Spin–orbit coupling is added to the collinear state by second variation. In r²SCAN the spin moments within atomic spheres are Fe ±3.07 μB.", "The spins lie in the plane at right angles to c. Along c they cost 2.03 meV per magnetic atom more, so K = −5.99 MJ/m³, to within about 0.17 from the k-points and how they are summed.", "In meV per magnetic atom, the energy along a less that along c is made of −1.96 from spin–orbit coupling in second variation with smearing, −0.12 from removing the smearing and +0.05 from the dipolar fields between the atoms (without a sample's shape). Half the change in each element's spin–orbit energy is Fe −0.82, Ru +0.25, Ir −1.55. That splits what two elements cause together equally between them, and would add up to the first part if second order were exact.", "Orbital moments are means over a site's atoms, projected on orthogonalised (Löwdin) atomic orbitals, in second variation, and positive where parallel to the atom's spin.", "The dipolar part is summed over the spin density of the run without spin–orbit coupling. It leaves out each atom's field on itself, taking an atom to be all the points that lie nearest to it.", "In its projected form, r²SCAN sees the spin density only along the direction that is being tested, so a tilt of the spins away from that direction has no exchange field.", "The finest k-mesh has 4,096 points. The directions' energies are summed on it by tetrahedra, which have no smearing but converge more slowly with the k-mesh. The density, the spin and orbital moments and the elements' shares have a Gaussian smearing of 0.1 eV. The PAW data and the cutoff, of 627 eV, are the defaults of the DFT code."]}, "run_times": {"this_property": ["r²SCAN single point (8 atoms, 512 k-points, spin-polarised): 32 s on 4 vCPUs (Intel Xeon).", "NumPy and SciPy, dipolar sum over the spin density: 5 s on 4 vCPUs (Intel Xeon).", "r²SCAN single point with force-theorem magnetic anisotropy, continued from the converged state, 2 runs (8 atoms, 512 k-points, spin-polarised): 2.4 min and 7.6 min (4,096-point k-mesh for the non-self-consistent bands) on 4 vCPUs (Intel Xeon).", "Together these used 43 vCPU-minutes."]}}